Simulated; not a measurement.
{"formula": "TeS2O8", "space_group": "C2/m", "property": "electronic permittivity and Born charges", "method": {"name": "HSE06 perturbation theory, with the ions held, on the structure from r²SCAN+rVV10", "program": "dft", "known_error": "In our tests of HSE06 on 19 crystals without moments, the electronic permittivity was typically 2% from the measured one, and at worst 35% too low."}, "notes": ["Those differ slightly, which adds to the error of any difference between the runs, and can by itself fail a check.", "The indices and the reflectance, at normal incidence, hold well below the gap and above the vibrations, and the polarisability is by Clausius and Mossotti's relation. A single permittivity is a mean over directions, and the single index and the reflectance follow from the mean electronic permittivity. The principal indices are listed lowest first, and the birefringence is their spread.", "Tensors have x along a and y in the plane of a and b, and a Born tensor is that of the atom at its site's listed position, with a row for each direction of the field. An element's sites are numbered in the structure's order.", "The values leave out spin–orbit coupling.", "The remaining notes are on the crystal's structure and ground state.", "The gap in r²SCAN+rVV10 is typically 20 to 30% too narrow, by our tests."], "caution": "Some of these results are doubtful; see the notes after them.", "values": {"electronic_permittivity": 3.34, "refractive_index": 1.83, "principal_refractive_indices": [1.541, 1.845, 2.058], "birefringence": 0.517, "reflectance_below_the_gap": 0.086, "electronic_polarisability_Å3_per_formula_unit": 15.3, "electronic_permittivity_tensor": [[3.63, 0, -0.37], [0, 2.37, 0], [-0.37, 0, 4.01]], "born_charges_e": [{"site": "Te", "mean": 5.6, "tensor": [[6.2, 0, -1.17], [0, 2.63, 0], [-0.4, 0, 7.98]]}, {"site": "S", "mean": 3.79, "tensor": [[4.04, 0, -0.4], [0, 1.71, 0], [-1.57, 0, 5.62]]}, {"site": "O1", "mean": -2.21, "tensor": [[-1.04, 0, -0.53], [0, -0.54, 0], [-0.77, 0, -5.05]]}, {"site": "O2", "mean": -1.33, "tensor": [[-1.91, 0, -0.44], [0, -0.77, 0], [-0.19, 0, -1.31]]}, {"site": "O3", "mean": -1.53, "tensor": [[-2.1, 0.16, 0.97], [-0.28, -0.86, 0.16], [1.36, -0.31, -1.63]]}]}, "structure": {"cell": {"a": 9.919, "b": 6.118, "c": 4.952, "beta": 103.39}, "sites": [["Te", "2a", 0, 0, 0], ["S", "4i", 0.2023, 0, 0.6743], ["O", "4i", 0.1683, 0, 0.3615], ["O", "4i", 0.349, 0, 0.7748], ["O", "8j", 0.1292, 0.1923, 0.7712]], "relaxed_in": "r²SCAN+rVV10", "starting_structure": "a calculated one from the Alexandria database"}, "ground_state": {"method": "r²SCAN+rVV10", "program": "dft", "energy_above_hull_meV_per_atom": 100, "magnetic_order": "none"}, "notes_on_the_results": {"notes": ["The field's k-mesh was a little too coarse. So HSE06's response is corrected by two thirds of the change that r²SCAN shows from that mesh to a converged one, since HSE06's electronic permittivity changed by about that share in our tests. Uncorrected, the mean electronic permittivity is 3.32.", "The structure's stability wasn't tested in HSE06. In r²SCAN+rVV10 a vibration at Γ is imaginary, at 134i cm⁻¹."]}, "run_times": {"this_property": ["HSE06 single point (11 atoms, 30 k-points): 10 s on 16 vCPUs (AMD EPYC).", "HSE06 DFPT permittivity and Born charges with their ground state (11 atoms, 30 k-points): 7.8 min on 16 vCPUs (AMD EPYC).", "r²SCAN DFPT permittivity and Born charges with their ground state (11 atoms, 30 k-points): 65 s on 4 vCPUs (AMD EPYC).", "r²SCAN DFPT permittivity and Born charges with their ground state (11 atoms, 105 k-points, further k-points of its own for the field's response): 12 s on 16 vCPUs (AMD EPYC).", "Together these used 2.2 vCPU-hours."]}}